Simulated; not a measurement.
{"formula": "Tb2Pd2In", "space_group": "P4/mbm", "property": "Bader charges", "method": {"name": "r²SCAN, with Bader's analysis of the density", "program": "our DFT code", "known_error": "In our tests on ten compounds of lanthanides with 4f in the core, our DFT code's charge on the lanthanide was 0.03 to 0.08 e higher than VASP's, and no other element's differed by more."}, "notes": ["A Bader charge is not an oxidation state: in a salt it's usually smaller, and in an alloy it also counts how the atoms share the space.", "Our own script averages the atoms' charges, and gives any maximum of the density on a bond between two like atoms of a non-metal or metalloid to those atoms.", "Electrons between the atoms, as in an electride, count as an atom's unless the density has a maximum there.", "The remaining notes are on the crystal's structure and ground state.", "Tb is calculated as trivalent, with its 4f electrons held in the core, so their moment and levels are left out. Its PAW file is pslibrary's, regenerated with an added f projector that was set by agreement with VASP."], "caution": "The crystal's structure or ground state is in some doubt; see the notes after the results.", "structure": {"cell": {"a": 7.705, "c": 3.702}, "sites": [["Tb", "4g", 0.1743, 0.6743, 0], ["Pd", "4h", 0.3723, 0.8723, 0.5], ["In", "2b", 0, 0, 0.5]], "relaxed_in": "r²SCAN", "starting_structure": "a calculated one from the Materials Project"}, "values": {"mean_charges_e": {"Tb": 1.55, "Pd": -1.3, "In": -0.49}, "mean_basin_volumes_Å3": {"Tb": 17.2, "Pd": 24.1, "In": 27.2}}, "ground_state": {"method": "r²SCAN", "program": "our DFT code", "energy_above_hull_meV_per_atom": 0, "magnetic_order_without_4f_moments": "none"}, "notes_on_the_results": {"notes": ["The remaining notes are on the crystal's structure and ground state.", "Learned potentials relaxed some other structures of this formula and put them higher, and DFT didn't calculate them, so one may still be lower."]}, "run_times": {"this_property": ["Our DFT code, r²SCAN single point with Bader charges (10 atoms, 400 k-points): 40 s on 4 vCPUs (AMD EPYC)."]}}